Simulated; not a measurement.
{"formula": "TaNbS4", "space_group": "Pm", "property": "refractive index and optical absorption", "method": {"name": "r²SCAN+rVV10 by independent particles, moved to HSE06's gap, without excitons, local fields, phonons or spin–orbit coupling", "program": "dft", "known_error": "We have no test on magnets, and in our tests on 54 other crystals with direct gaps over 1.2 eV, it missed the refractive index measured below the gap by 3% on average."}, "notes": ["Spin–orbit coupling, which is left out, may change the gap and this spectrum.", "The onsets share the error of HSE06's gap. In our one test on a magnet of a 4d or 5d metal HSE06's gap was about 2 eV wider than the measured one, and in 44 magnetic insulators of 3d metals it missed by 0.7 eV on average.", "The remaining notes are on the crystal's structure and ground state.", "r²SCAN+rVV10 can choose the wrong magnetic order, or give one to a crystal that really has none."], "caution": "Some of these results are doubtful; see the notes after them.", "values": {"refractive_index_at_long_wavelengths": 4.43, "electronic_permittivity": 19.6, "refractive_index_at_589_nm": 2.83, "refractive_index_at_589_nm_by_polarisation": {"nearly perpendicular to the ab plane": 2.47, "at 3° from a": 2.89, "along b": 3.12}, "birefringence_at_long_wavelengths": 2.168, "birefringence_at_589_nm": 0.646, "abbe_number": null, "onset_of_direct_absorption_at_1_per_μm_eV": 0.65, "onset_above_band_gap_eV": 0.04, "onset_of_direct_absorption_at_10_per_μm_eV": 0.67, "direct_absorption_at_589_nm_per_μm": 13, "efficiency_of_an_ideal_solar_cell_0.5_μm_thick_by_direct_absorption_percent": 19.2}, "structure": {"cell": {"a": 5.774, "b": 3.332, "c": 6.441, "beta": 107.4}, "sites": [["Ta", "1a", 0, 0, 0], ["Nb", "1b", 0.5038, 0.5, 0], ["S", "1a", 0.587, 0, 0.7445], ["S", "1a", 0.7573, 0, 0.2547], ["S", "1b", 0.0841, 0.5, 0.7475], ["S", "1b", 0.2524, 0.5, 0.2518]], "relaxed_in": "r²SCAN+rVV10", "starting_structure": "a calculated one, made by putting other elements into a structure from the Materials Project or the Crystallography Open Database and relaxing it with the learned potential PET-OMat"}, "ground_state": {"method": "r²SCAN+rVV10", "program": "dft", "energy_above_hull_meV_per_atom": 0, "magnetic_order": "antiferromagnetic"}, "notes_on_the_results": {"notes": ["Every transition is moved up by 0.35 eV, which makes the least direct gap 0.65 eV, as in HSE06. The band gap in HSE06 is 0.61 eV, and without phonons nothing is absorbed between the two.", "The transition across r²SCAN+rVV10's least direct gap is weak: its Kane energy 2|p|²/m is 0.49 eV, as a mean over polarisations. The first transition at that point whose mean Kane energy is 1 eV or more lies 2.94 eV higher. But absorption is strong just above that gap, so the transition across the least direct gap doesn't describe the edge.", "Some polarisation reaches 1 per μm at 0.65 eV, and at 0.83 eV all of them do, a spread of 0.18 eV. The first polarisation lies along a and the last perpendicular to the ab plane, 88° apart.", "Up to 8 eV, the mean ε₂, smoothed, has peaks of 25 at 0.9 eV, 3.1 at 2.2 eV, 9.7 at 3.7 eV and 11 at 6.4 eV.", "Light of 589 nm lies above the direct gap, so the index there is the real part of a complex one, which we haven't tested and which can change fast with the wavelength. The mean index rises by 0.3854 from 656 to 486 nm, for an Abbe number of 4.7, which doesn't count, since the crystal absorbs at or near those wavelengths.", "Sunlight (AM1.5G) offers 61.8 mA/cm² above the band gap of 0.61 eV, of which a film 500 nm thick on a mirror, with no reflection at its front, absorbs 61.1. With only the radiative loss of a perfect absorber with that gap, a film's efficiency would be 19.2%. That is as uncertain as the absorption near the edge.", "The shift exceeds the gap that it corrects, so the strength of the absorption near the edge is uncertain. Where that absorption is strong, the index is uncertain too, even at long wavelengths. In a magnet one shift for all transitions is crude, and those within an ion's own shell, which colour many such crystals, are missing. Local fields would lower the index and the absorption most for light polarised perpendicular to its layers. In our tests on four layered semiconductors, that index less the one within the layers was 0.2 to 0.6 too high, so a large birefringence may be half the real one, and a small one many times too small or of the wrong sign.", "HSE06 can hold up moments and open a false gap in a compound of a 4d or 5d metal that is really a metal, as many ruthenates and molybdates are.", "The remaining notes are on the crystal's structure and ground state.", "Calculated moments can open a gap as narrow as this crystal's in one that is really a metal, as r²SCAN's do in TaSe₂, though a real gap may also be wider."]}, "run_times": {"this_property": ["HSE06 single point with band energies, 2 runs (12 atoms, 40 k-points, spin-polarised): 56 s (bands at 5 k-points) and 93 s (bands at 10 k-points) on 16 vCPUs (AMD EPYC).", "PBEsol+U single point (12 atoms, 15 k-points, spin-polarised): 6 s on 4 vCPUs (AMD EPYC).", "HSE06 single point (12 atoms, 40 k-points, spin-polarised): 2.9 min on 16 vCPUs (AMD EPYC).", "r²SCAN+rVV10 single point with independent-particle optics, 2 runs (12 atoms, 384 k-points, spin-polarised): 62 s (1 k-point for the optics, 35 empty bands) and 22 min (67 empty bands) on 16 vCPUs (AMD EPYC).", "Together these used 7.6 vCPU-hours."]}}